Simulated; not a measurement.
{"formula": "Fr2MnBr6", "space_group": "Fm-3m", "property": "refractive index and optical absorption", "method": {"name": "r²SCAN+U+rVV10 by independent particles, moved to HSE06's gap, without excitons, local fields, phonons or spin–orbit coupling", "program": "dft", "known_error": "We have no test on magnets, and in our tests on 54 other crystals with direct gaps over 1.2 eV, it missed the refractive index measured below the gap by 3% on average."}, "notes": ["Spin–orbit coupling, which is left out, narrows the band gap by an estimated 0.08 eV, and may move the onsets by as much.", "HSE06 can hold up moments and open a false gap in a compound that is really a metal, as many with one d electron or a mixed valence are.", "The onsets share the error of HSE06's gap. In our tests on 44 magnetic insulators of 3d metals, HSE06 missed the measured gap, mostly an edge of absorption, by 0.7 eV on average, and was usually too wide.", "The remaining notes are on the crystal's structure and ground state.", "Nearly all the compounds of Fr from which the hull is built are copies of like elements' compounds, so a missing competing phase is likelier than usual.", "In our tests on five chlorides and bromides, the gap in r²SCAN with a U was up to 1.5 eV too narrow.", "r²SCAN+U+rVV10 can choose the wrong magnetic order, or give one to a crystal that really has none."], "caution": "Some of these results are doubtful; see the notes after them.", "values": {"refractive_index_at_long_wavelengths": 2.24, "electronic_permittivity": 5.03, "refractive_index_at_589_nm": 1.26, "abbe_number": null, "onset_of_direct_absorption_at_1_per_μm_eV": 1.56, "onset_above_band_gap_eV": 0.25, "onset_of_direct_absorption_at_10_per_μm_eV": 1.67, "direct_absorption_at_589_nm_per_μm": 37, "efficiency_of_an_ideal_solar_cell_0.5_μm_thick_by_direct_absorption_percent": 23.6}, "structure": {"cell": {"a": 10.704}, "sites": [["Fr", "8c", 0.25, 0.25, 0.25], ["Mn", "4a", 0, 0, 0], ["Br", "24e", 0.2326, 0, 0]], "relaxed_in": "r²SCAN+U+rVV10 (U = 1.7 eV on Mn)", "starting_structure": "a guess, made by putting other elements into another crystal's structure, with its cell estimated from like compounds, by learned potentials and a fit to DFT's volumes"}, "ground_state": {"method": "r²SCAN+U+rVV10", "program": "dft", "energy_above_hull_meV_per_atom": 34, "magnetic_order": "antiferromagnetic"}, "notes_on_the_results": {"notes": ["Every transition is moved up by 0.73 eV, which makes the least direct gap 1.33 eV, as in HSE06. That is also its band gap, to within 0.02 eV.", "The transition across r²SCAN+U+rVV10's least direct gap is forbidden or nearly so: its Kane energy 2|p|²/m is under 0.01 eV. The first transition at that point whose mean Kane energy is 1 eV or more lies 2.18 eV higher.", "The polarisations' onsets lie close together: their spread, from where one reaches 1 per μm to where all do, is 0.04 eV.", "Up to 8 eV, the mean ε₂, smoothed by 0.1 eV, has peaks of 7.4 at 1.9 eV, 4.8 at 3.9 eV and 1.6 at 6.3 eV.", "Light of 589 nm lies above the direct gap, so the index there is the real part of a complex one, which we haven't tested and which can change fast with the wavelength. The mean index doesn't rise from 656 nm to 486, where it is 2.48 and 1.66, so it has no Abbe number.", "Sunlight (AM1.5G) offers 35.7 mA/cm² above the band gap of 1.31 eV, of which a film 500 nm thick on a mirror, with no reflection at its front, absorbs 25.6. With only the radiative loss of a perfect absorber with that gap, a film's efficiency would be 23.6%. That is as uncertain as the absorption near the edge.", "The shift exceeds the gap that it corrects, so the strength of the absorption near the edge is uncertain. Where that absorption is strong, the index is uncertain too, even at long wavelengths. In a magnet one shift for all transitions is crude, and those within an ion's own shell, which colour many such crystals, are missing. Its magnetic order, with its orbitals, has less symmetry than the given structure, and so adds to any difference between polarisations. Domains, or warmth, would average that part out.", "The order of its spins splits polarisations that the given structure makes alike, so the spread of the onsets is unsure, and the birefringence may owe something to that order."]}, "run_times": {"this_property": ["HSE06 single point with band energies (18 atoms, 16 k-points, bands at 1 k-point, spin-polarised): 24 s on 32 vCPUs (Intel Xeon).", "r²SCAN+U+rVV10 single point with independent-particle optics, 2 runs (18 atoms, 64 k-points, spin-polarised): 24 s (1 k-point for the optics, 40 empty bands) and 8.8 min (115 empty bands, k·p interpolation between the k-points) on 16 vCPUs.", "Together these used 2.7 vCPU-hours."]}}